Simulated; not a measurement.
{"formula": "Np2O3Cl4", "space_group": "P-1", "property": "Mössbauer parameters", "of": {"nucleus": "237Np"}, "method": {"name": "r²SCAN+rVV10", "program": "dft", "known_error": "In our tests its isomer shifts missed 6 measured ones by 6 mm/s on average, of a range of 92."}, "notes": ["The parameters are for atoms at rest. They are calculated with harder PAW data than usual. Velocities are for the γ ray of 59.54 keV. The coupling is eQVzz, for the ground level's tabulated quadrupole moment Q of +3886 mb (Stone, IAEA, INDC(NDS)-0833, 2021).", "The isomer shift is against NpAl₂, from the density at the nucleus by a straight line that is fitted to the measured shifts of 6 sites. So few sites, of which only one is in a metal, make the known error itself unsure. The one of Np(VI) was missed by 16 mm/s when it was left out of the fit. We haven't compared this nucleus's calculated couplings with measured ones.", "Spin–orbit coupling is left out, which can move the gradients at and beside Np. In our tests it moved some heavy elements' by next to nothing, and Bi's in Bi₂Se₃ by over half.", "The gradients are those of the magnetic state, whose order, uneven filling of the orbitals or slight distortion can give a site a gradient or an asymmetry that the structure's symmetry forbids.", "The remaining notes are on the crystal's structure and ground state.", "A partly filled 5f shell has several states in r²SCAN, and a calculation can end in one that is up to 0.1 eV per atom above the lowest, with another gap and another ranking of the magnetic orders.", "The ground state's moments on neptunium are the spins alone, without the orbital moments that spin–orbit coupling brings. The real moments on neptunium, and their order, may be quite different, or they may vanish.", "r²SCAN puts the filled 5f levels of neptunium too high and the empty ones too low, so the real gap may be much wider than r²SCAN's, as it was by 1.5 to 2 eV in our tests of three dioxides.", "With spin–orbit coupling a gap in r²SCAN+rVV10 is usually too narrow, so it needn't be nearer the real one than the gap without.", "r²SCAN+rVV10 can choose the wrong magnetic order, or give one to a crystal that really has none."], "caution": "The crystal's structure or ground state is in some doubt; see the notes after the results.", "structure": {"cell": {"a": 4.044, "b": 7.304, "c": 6.826, "alpha": 108.06, "beta": 82.89, "gamma": 95.24}, "sites": [["Np", "2i", 0.0265, 0.1931, 0.8324], ["O", "1a", 0, 0, 0], ["O", "2i", 0.4826, 0.7792, 0.1408], ["Cl", "2i", 0.0502, 0.5503, 0.7818], ["Cl", "2i", 0.2409, 0.1549, 0.4283]], "relaxed_in": "r²SCAN+rVV10", "starting_structure": "a calculated one from the Alexandria database"}, "values": {"sites": {"Np": {"isomer_shift_mm_per_s": -30, "quadrupole_coupling_mm_per_s": null}}}, "ground_state": {"method": "r²SCAN+rVV10", "program": "dft", "energy_above_hull_meV_per_atom": 61, "magnetic_order": "antiferromagnetic"}, "notes_on_the_results": {"notes": ["At Np the calculation gives a quadrupole coupling eQVzz of +55.89 mm/s, from Vzz = +28.6 at 88° to its shortest bond (to O) and η = 0.28, with Vzz in 10²¹ V/m².", "No quadrupole coupling is given as a value, since the f shell may be partly filled, and this calculation can't be relied on for which of its orbitals are filled.", "No hyperfine field is given, since at Np it usually comes mostly from the 5f electrons' orbital moment, which needs spin–orbit coupling.", "The remaining notes are on the crystal's structure and ground state.", "The crystal's relaxation moved far from the starting structure.", "The crystal's strongest bonds, judged by their lengths, formed layers before its relaxation, and now form a three-dimensional network."]}, "run_times": {"this_property": ["r²SCAN+rVV10 single point with electric field gradients (18 atoms, 120 k-points, spin-polarised, 800 eV cutoff): 3.9 min on 16 vCPUs (Intel Xeon)."]}}